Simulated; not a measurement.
{"formula": "Hf2V4Ge3C3", "space_group": "C2/c", "property": "relaxed structure and formation energy", "method": {"name": "r²SCAN", "program": "dft", "known_error": "On alloys and other crystals with few anions or none in our tests, it missed measured formation enthalpies by 0.05 eV per atom and volumes by 1.5% on average. Its competing phases and elements may have used any of our builds. Put on one zero, their energies agreed within 0.13 meV per atom in nine of ten, but about one magnetic run in fifty ended in another state."}, "notes": ["A learned potential took the relaxation's first steps, and DFT finished it. No distortion of lower symmetry was looked for, except any that an order of spins or orbitals brings, so the crystal may be unstable against one.", "The values with spin–orbit coupling rest on a further run, with no atom moved. All the others leave it out.", "The hull is built from a list of measured and predicted phases of these elements, in the same method. Most of those were relaxed by a learned potential and then loosely by DFT, which in a few left the potential's cell as it was.", "In our tests the cohesive energies of 22 transition metals missed by 0.4 eV per atom on average, and a compound carries its elements' errors in proportion.", "The states at the Fermi level are averaged over about 0.1 eV.", "A label such as V1 counts that element's sites, in the structure's order.", "Our list of phases has no other structure of this formula, so none was compared."], "values": {"formation_energy_eV_per_atom": -0.637, "energy_above_hull_meV_per_atom": 33, "cohesive_energy_eV_per_atom": 6.13, "band_gap_eV": 0.0, "states_at_fermi_level_per_eV_per_atom": 0.59, "unenhanced_sommerfeld_coefficient_mJ_per_K2_per_mol_of_atoms": 1.39, "density_g_per_cm3": 8.69, "volume_Å3_per_atom": 12.97, "magnetic_order": "none", "formation_energy_with_spin_orbit_eV_per_atom": -0.637, "band_gap_with_spin_orbit_eV": 0.0, "states_at_fermi_level_with_spin_orbit_per_eV_per_atom": 0.59, "dimensions_of_bonding": 3, "is_polar": false, "nearest_neighbours_Å": {"V–C": 2.04, "Hf–C": 2.24, "V–Ge": 2.66}, "neighbours": {"Hf": "3 C at 2.24 Å, 3 Ge (1 at 2.79, 1 at 2.81 and 1 at 2.82 Å), 8 V at 2.95 to 3.12 Å and 1 Hf at 3.18 Å", "V1 and V2": "3 C at 2.04 to 2.05 Å, 3 Ge at 2.66 to 2.69 Å, 5 V at 2.72 to 3.11 Å and 4 Hf at 2.95 to 3.12 Å", "Ge1 and Ge2": "4 V at 2.66 to 2.69 Å, 2 Hf at 2.79 to 2.82 Å and 4 Ge at 2.82 to 2.83 Å", "C1 and C2": "4 V at 2.04 to 2.05 Å and 2 Hf at 2.24 Å [CV₄Hf₂ octahedron, angles 83 to 99°]"}, "lowest_mixture_of_other_formulas": [{"formula": "V2GeC", "space_group": "P6_3/mmc", "share_of_atoms": 0.583, "formation_energy_eV_per_atom": -0.536, "structure_is_from": "the Materials Project"}, {"formula": "Hf4GeC3", "space_group": "P6_3/mmc", "share_of_atoms": 0.278, "formation_energy_eV_per_atom": -1.013, "structure_is_by_analogy": true}, {"formula": "Hf2V3Ge4", "space_group": "P2_1/c", "share_of_atoms": 0.125, "formation_energy_eV_per_atom": -0.607, "structure_is_from": "Alexandria"}, {"formula": "Ge", "share_of_atoms": 0.014}], "energy_above_that_mixture_meV_per_atom": 33}, "structure": {"cell": {"a": 9.245, "b": 5.349, "c": 12.975, "beta": 104.03}, "sites": [["Hf", "8f", 0.0452, 0.0811, 0.8942], ["V", "8f", 0.1118, 0.4132, 0.0813], ["V", "8f", 0.2237, 0.4199, 0.4185], ["Ge", "4e", 0, 0.5161, 0.25], ["Ge", "8f", 0.2005, 0.1158, 0.2515], ["C", "4c", 0.25, 0.25, 0], ["C", "8f", 0.0853, 0.2557, 0.4997]], "relaxed_in": "r²SCAN", "before_relaxation": {"source": "a calculated one from the Open Quantum Materials Database", "space_group": "C2/c", "cell": {"a": 9.258, "b": 5.358, "c": 13.052, "beta": 103.97}, "sites": [["Hf", "8f", 0.0457, 0.0815, 0.8951], ["V", "8f", 0.1116, 0.4133, 0.0812], ["V", "8f", 0.2238, 0.4197, 0.4187], ["Ge", "4e", 0, 0.5171, 0.25], ["Ge", "8f", 0.2, 0.116, 0.2514], ["C", "4c", 0.25, 0.25, 0], ["C", "8f", 0.0853, 0.2556, 0.4997]]}}, "notes_on_the_results": {"notes": ["Through its 3 C, Hf shares edges with 1 Hf and 2 V, and corners with 1 Hf (Hf–C–Hf 180°) and 8 V. Through its 3 C, each V shares edges with 1 Hf and 2 V, and corners with 4 Hf and 5 V (V–C–V 97 to 180°). That count leaves out Ge.", "The formation energy is relative to hcp Hf, bcc V, diamond Ge and graphite.", "No lower state came from starting with parallel or opposed spins."]}, "run_times": {"relaxation_and_ground_state": ["The learned potential PET-OMat, first guess at the structure, which DFT may not use (24 atoms): 11 s on 4 vCPUs (Intel Xeon).", "r²SCAN single point, 13 runs: from 11 s (24 atoms, 120 k-points, light settings) to 88 s (48 atoms, 60 k-points, spin-polarised, light settings) on 16 vCPUs, summing to 9.6 min.", "r²SCAN relaxation (24 atoms, 144 k-points, 6 steps): 57 s on 16 vCPUs (Intel Xeon).", "r²SCAN single point with band energies (24 atoms, 160 k-points, bands at 219 k-points): 72 s on 16 vCPUs (AMD EPYC).", "r²SCAN single point with density of states (24 atoms, 72 k-points, 576-point k-mesh for the density of states): 52 s on 16 vCPUs (Intel Xeon).", "r²SCAN+SOC single point with density of states (24 atoms, 72 k-points, 576-point k-mesh for the density of states): 2.8 min on 16 vCPUs (Intel Xeon).", "Together these used 4.1 vCPU-hours."]}}